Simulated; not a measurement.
{"step": "Al(N(CH3)2)3* + ZrCp2Cl2* → Al(N(CH3)2)3Cl* + ZrCp2Cl*", "abbreviations": {"Cp": "cyclopentadienyl, C5H5"}, "face": "D0₂₃-ZrAl₃(110)", "about": "Part of a network of reactions for the thermal atomic layer deposition of ZrAl3 on itself. The slab was cut from the crystal at rev-vdW-DF2's lattice (a = 4.007, c = 17.296 Å), and is 8.6 Å thick, with its lowest 57% of atoms held and Al outermost. In rev-vdW-DF2 it had the lowest surface energy of 26 endings of 5 low-index faces that aren't polar, each in its smallest cell, at chemical potentials midway between those of the film's equilibria with its two neighbouring solids. In rev-vdW-DF2's tests of this slab with Cl, CO and an adatom, a finer k-mesh than the energies' moved an energy of adsorption by up to 0.03 eV (1.9%), a wider cell (where the site was the same) by 0.01 eV (0.7%), and more held layers by 0.05 eV (3.6%), where the percentages are of those energies' mean size. The film is taken to be this form of the crystal, though it may grow in another, or be amorphous.", "method": "Plane-wave PAW DFT in our DFT code. rev-vdW-DF2 made the structures and vibrations, from starts that learned potentials proposed, and r²SCAN+rVV10, optB88-vdW and RPBE are single points on those structures. optB88-vdW is close kin to rev-vdW-DF2, so their agreement shows little, and RPBE has no dispersion, so it binds large fragments too weakly. A star marks what is adsorbed. Each fragment is alone in its cell on a clean face, where a film that grows is crowded and rough. Energies are electronic, with no zero-point energy unless they say so. The slab is Al110Zr30, with its lowest 80 atoms held, in a cell of 2.45 nm² by 32.5 Å, with a dipole correction. Its k-mesh is 2×2 shifted for structures and 2×2 shifted for energies, which are extrapolated from a Gaussian smearing of 0.2 eV. Each energy had a search for lower electronic states. rev-vdW-DF2's also tested for a magnet, and the other methods have spin only where it found one. Wavenumbers are with the slab held still, so by the reduced mass the stretch of a bond to one of its atoms is too low, by up to about half where that atom is much the lighter. Reactants and products are each at their lowest found, and apart, from runs that aren't among those timed here. For a metal complex that any cycle doses, a whole silane, H2, O2, O3 and N2O, that is only among the forms in which it lands from the gas. Atoms count as bonded within 1.22 times the sum of their covalent radii plus 0.1 Å, and hollows of different stacking aren't told apart.", "search": "The learned potential PET-MAD began 18 scans and 40 guesses with the bonds half made, and refined the lowest, which it also tried at 24 other places. Another learned potential climbed from 32 copies of the lowest tops. DFT tried 3 of the lowest paths, and a lower one may exist. Moves between sites and conformers are taken to be faster than the step. One calculator jumped between all these structures, which is the likely cause of any warning on its trajectory's energy.", "known_errors": ["Against 15 barriers of small molecules on Ru, Rh, Ir and NiAl, derived from measurements (three are those of functionals that match molecular beams, one of them RPBE), the mean absolute error was 0.41 eV (46% of the mean size) in rev-vdW-DF2, 0.50 (55%) in r²SCAN+rVV10, 0.35 (39%) in optB88-vdW and 0.16 (18%) in RPBE. On average rev-vdW-DF2 put the 7 from the gas 0.56 eV (77%) too low, the 5 splittings on the surface 0.29 eV (31%) too low and the 3 recombinations 0.28 eV (22%) too high. In rev-vdW-DF2, 29 differences between them of over 0.2 eV (0.87 on average) were 58% off, and 86% had the right sign. So rev-vdW-DF2 missed our pass mark (0.2 eV and 25%, with differences under 50% off and 85% right in sign). RPBE met it. Trends between faces are barely tested. No measured case had a halogen, a precursor or a large ligand, or was on Mo or a silicide.", "In all 26 whole reactions that were checked against tabulated enthalpies (of metal halides, carbonyls and RuO₄), all four methods put the way from the gaseous precursor to the film too far uphill, by a mean 1.6 to 1.9 eV a molecule (47% to 57% of the mean size). Their spread doesn't show this error, and how it's shared among the steps is unknown.", "A random 162 steps were searched again on PET-MAD alone, about three times as hard and from another seed. In rev-vdW-DF2 its top was over 0.1 eV lower (about 14% of a typical barrier) in 24, and that much higher in 11. Only 10 of the lower ones were converged saddles that lead to the products, and those were at most 0.5 eV lower.", "As a test of the program alone, VASP made r²SCAN+rVV10 single points on the same structures for 1099 steps of smaller fragments without spin. Its barriers differed from our DFT code's by a mean 0.004 eV (0.6% of their mean size), and by at most 0.03."], "outcome": "The top is a saddle that was converged on DFT's forces, with a negative curvature along its mode. DFT relaxations from its two sides gave the structures before and after it. Those could stop at 0.05 eV/Å, so either may be a shelf and no true minimum.", "top_above_the_reactants_eV": {"rev-vdW-DF2": 1.24, "r²SCAN+rVV10": 1.28, "optB88-vdW": 1.2, "RPBE": 1.75, "range": "0.55 eV, 40% of their mean size (0.08 eV without RPBE)"}, "reaction_energy_eV": {"rev-vdW-DF2": -0.14, "r²SCAN+rVV10": -0.09, "optB88-vdW": -0.18, "RPBE": 0.32, "range": "0.50 eV, 274% of their mean size (0.09 eV without RPBE)", "signs": "differ, but only by RPBE's"}, "rates": {"about": "By transition-state theory, at kT/h over the highest in free energy of the top and the two sides, with no tunnelling, diffusion or count of equivalent paths. Where two fragments meet, a constant is per site, and is to be multiplied by both coverages. The adsorbate's atoms vibrate harmonically on a rigid slab, with imaginary modes and those under 50 cm⁻¹ raised to that, which understates the entropy of what is loosely bound.", "°C": [200, 300, 400], "forward": {"rev-vdW-DF2_zero_point_change_to_the_top_eV": -0.01, "rev-vdW-DF2_prefactor_over_the_top_at_300_°C_per_s": "1.3e+12", "log10_rate_constant_per_s": {"rev-vdW-DF2": [-1.0, 1.3, 2.9], "r²SCAN+rVV10": [-1.5, 0.9, 2.6], "optB88-vdW": [-0.6, 1.7, 3.2], "RPBE": [-6.5, -3.2, -0.9], "range": [5.9, 4.9, 4.1], "range_without_RPBE": [0.9, 0.8, 0.6]}}, "backward": {"rev-vdW-DF2_zero_point_change_to_the_top_eV": -0.07, "rev-vdW-DF2_prefactor_over_the_top_at_300_°C_per_s": "1.8e+13", "log10_rate_constant_per_s": {"rev-vdW-DF2": [-0.8, 1.7, 3.5], "r²SCAN+rVV10": [-0.7, 1.8, 3.5], "optB88-vdW": [-0.8, 1.7, 3.5], "RPBE": [-1.4, 1.2, 3.0], "range": [0.7, 0.6, 0.5], "range_without_RPBE": [0.1, 0.1, 0.0]}}}, "in_rev-vdW-DF2": {"apart": {"Al(N(CH3)2)3*": "Al to 2 Al and 1 Zr; N to 1 Al (×2)", "ZrCp2Cl2*": "Cl to 1 Al (×2)", "Al(N(CH3)2)3Cl*": "Al to 1 Al; N to 1 Al (×3)", "ZrCp2Cl*": "Zr to 1 Al; Cl to 1 Al"}, "along_the_path": {"before": {"eV_against_the_top_on_the_structures_mesh": -0.76, "parting_Zr29–Cl50_Å": 2.62, "forming_Al1–Cl50_Å": 3.98, "bonded": "Al to 2 Al and 1 Zr; N to 1 Al (×2); Cl to 1 Al (×2)"}, "top": {"eV_against_the_top_on_the_structures_mesh": 0.0, "parting_Zr29–Cl50_Å": 3.95, "forming_Al1–Cl50_Å": 2.85, "bonded": "Al to 2 Al; N to 1 Al (×2); Zr to 1 Al; Cl to 1 Al (×2)"}, "after": {"eV_against_the_top_on_the_structures_mesh": -0.72, "parting_Zr29–Cl50_Å": 5.4, "forming_Al1–Cl50_Å": 2.17, "bonded": "N to 1 Al (×2); Zr to 1 Al; Cl to 1 Al"}}, "at_the_top": {"bonds_to_the_slab_Å": {"Al1–Al(s)": [2.88, 2.96], "N6–Al(s)": [2.05], "N15–Al(s)": [1.99], "Zr29–Al(s)": [3.35], "Cl50–Al(s)": [2.3], "Cl51–Al(s)": [2.4]}, "own_bonds_Å": {"Al1–N6": 1.95, "C2–N6": 1.48, "N6–C7": 1.48, "Al1–N15": 1.98, "C11–N15": 1.48, "N15–C16": 1.48, "Al1–N24": 1.83, "C20–N24": 1.45, "N24–C25": 1.45, "Zr29–C30": 2.5, "Zr29–C32": 2.5, "C30–C32": 1.42, "Zr29–C34": 2.51, "C32–C34": 1.42, "Zr29–C36": 2.54, "C34–C36": 1.42, "Zr29–C38": 2.54, "C30–C38": 1.42, "C36–C38": 1.42, "Zr29–C40": 2.54, "Zr29–C42": 2.54, "C40–C42": 1.42, "Zr29–C44": 2.5, "C42–C44": 1.42, "Zr29–C46": 2.48, "C44–C46": 1.43, "Zr29–C48": 2.52, "C40–C48": 1.43, "C46–C48": 1.42, "Zr29–Cl51": 2.56}, "bader_charge_e": -1.51, "bader_charges_e": {"Al1": 2.09, "C2": 0.28, "N6": -1.52, "C7": 0.29, "C11": 0.29, "N15": -1.52, "C16": 0.28, "C20": 0.36, "N24": -1.37, "C25": 0.36, "Zr29": 1.73, "C30": -0.15, "C32": -0.14, "C34": -0.14, "C36": -0.18, "C38": -0.17, "C40": -0.17, "C42": -0.12, "C44": -0.15, "C46": -0.15, "C48": -0.17, "Cl50": -0.87, "Cl51": -0.8}, "work_function_eV": {"clean": 4.21, "with_it": 3.45}, "moment_of_the_cell_μB": 0.45, "largest_move_of_a_slab_atom_Å": 0.19, "wavenumbers_cm-1": "55i 35 41 47 53 57 63 68 74 81 87 91 101 115 128 132 137 143 147 160 164 169 181 198 200 215 218 226 237 244 246 254 254 257 259 271 276 289 309 314 321 325 332 342 369 390 444 485 506 532 585 590 594 597 600 755 775 782 788 794 812 826 827 829 832 866 872 880 884 889 895 972 996 997 1009 1009 1011 1013 1046 1048 1055 1058 1060 1061 1070 1077 1084 1091 1118 1121 1123 1128 1131 1159 1198 1203 1241 1242 1251 1349 1354 1362 1365 1371 1382 1393 1400 1406 1408 1412 1415 1416 1418 1421 1424 1425 1426 1429 1435 1436 1447 1451 1452 1458 1468 2802 2817 2838 2844 2850 2853 2896 2900 2940 2946 2947 2952 2985 2988 3009 3023 3026 3039 3086 3091 3109 3114 3134 3140 3145 3152 3156 3166", "structure_Å": "Al1 0.00 0.00 2.35; C2 2.08 -1.87 2.69; H3 2.09 -1.80 3.79; H4 2.70 -1.07 2.27; H5 2.54 -2.84 2.41; N6 0.70 -1.81 2.16; C7 -0.03 -3.00 2.65; H8 0.53 -3.91 2.37; H9 -0.15 -2.99 3.74; H10 -1.02 -3.07 2.17; C11 -2.78 -0.94 2.81; H12 -2.54 -0.92 3.88; H13 -3.85 -0.70 2.68; H14 -2.62 -1.95 2.42; N15 -1.96 0.04 2.06; C16 -2.39 1.39 2.50; H17 -2.26 1.50 3.59; H18 -3.46 1.55 2.26; H19 -1.81 2.17 1.98; C20 0.29 -0.29 5.21; H21 -0.46 -0.06 6.00; H22 1.29 -0.21 5.69; H23 0.14 -1.35 4.93; N24 0.14 0.59 4.07; C25 0.24 1.97 4.49; H26 1.21 2.18 5.00; H27 0.18 2.66 3.64; H28 -0.56 2.24 5.21; Zr29 5.72 3.51 2.85; C30 3.58 4.08 4.02; H31 2.86 3.27 4.19; C32 4.63 4.47 4.89; H33 4.85 4.04 5.86; C34 5.33 5.54 4.27; H35 6.19 6.06 4.68; C36 4.69 5.82 3.03; H37 4.96 6.63 2.36; C38 3.60 4.92 2.88; H39 2.91 4.88 2.04; C40 7.03 1.35 2.61; H41 7.56 1.12 1.69; C42 7.58 2.01 3.74; H43 8.58 2.42 3.80; C44 6.57 2.10 4.73; H45 6.69 2.55 5.71; C46 5.40 1.47 4.23; H47 4.45 1.35 4.75; C48 5.68 0.99 2.92; H49 4.99 0.43 2.30; Cl50 2.37 1.56 2.09; Cl51 7.86 4.83 2.40; Al(s) -1.90 -0.24 0.09; Al(s) 0.57 -1.73 0.11; Al(s) 7.48 4.26 0.10; Al(s) 2.78 1.94 -0.14"}}, "notes": ["ZrCp2Cl2* is taken as it lands from the gas, with no full bond from its Zr to the slab. A form with one may be much lower, and may be the one in which it lands on another face."], "run_times": ["a search for a fragment's poses with the learned potential PET-MAD (168 atoms): 2,512 s on 16 vCPUs (AMD EPYC).", "a search for a step's saddles with the learned potential PET-MAD (191 atoms): 4,684 s on 16 vCPUs (AMD EPYC).", "a run of our DFT code that needed more memory, 10 runs (191 atoms): 223 to 784 s each on 16 vCPUs (AMD EPYC, Intel Xeon).", "rev-vdW-DF2 search for a saddle and its ends in our DFT code, with the learned potential PET-MAD choosing the steps (191 atoms): 3,688 s on 32 vCPUs (AMD EPYC).", "rev-vdW-DF2 relaxation of a slab in our DFT code (140 atoms): 65 s on 16 vCPUs (AMD EPYC).", "rev-vdW-DF2 single point on a slab in our DFT code, with a search for lower electronic states, 3 runs (140 to 191 atoms): 65 to 824 s each on 16 vCPUs (AMD EPYC, Intel Xeon).", "r²SCAN+rVV10 single point on a slab in our DFT code, with a search for lower electronic states (140 atoms): 158 s on 16 vCPUs (AMD EPYC).", "optB88-vdW single point on a slab in our DFT code, with a search for lower electronic states, 2 runs (140 to 191 atoms): 203 to 748 s each on 16 vCPUs (Intel Xeon).", "RPBE single point on a slab in our DFT code, with a search for lower electronic states, 2 runs (140 to 191 atoms): 63 to 340 s each on 16 vCPUs (AMD EPYC, Intel Xeon).", "searches for saddles and their ends with a learned potential, and not DFT (191 atoms): 36 s on one shared H100.", "r²SCAN+rVV10 single point on a slab in our DFT code, with a search for lower electronic states (191 atoms): 1,105 s on 32 vCPUs (Intel Xeon).", "rev-vdW-DF2 force constants of an adsorbate by finite differences in our DFT code (191 atoms): 5,823 s on 16 vCPUs (Intel Xeon).", "rev-vdW-DF2 force constants of an adsorbate by finite differences in our DFT code, 8 runs (191 atoms): 1,134 to 4,285 s each on 32 vCPUs (AMD EPYC, Intel Xeon)."]}